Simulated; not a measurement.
{"formula": "URh6Si4", "space_group": "P-6m2", "property": "electric field gradients and quadrupole couplings", "method": {"name": "r²SCAN", "program": "dft", "known_error": "In our tests on 74 crystals, none a known magnet or with a U, 83 quadrupole couplings lay typically 10% from the measured ones, but small ones can be far off, and in four salts with nearly degenerate d orbitals Fe's Mössbauer splittings were mostly 1.6 to 3 times too large."}, "notes": ["The gradients are for atoms at rest. Vzz is the tensor's principal value of largest size. A site's number counts its element's sites in the structure's order.", "Spin–orbit coupling is left out, which can move the gradients at and beside U. In our tests it moved some heavy elements' by next to nothing, and Bi's in Bi₂Se₃ by over half.", "The gradients are those of the magnetic state, whose order, uneven filling of the orbitals or slight distortion can give a site a gradient or an asymmetry that the structure's symmetry forbids. Where it makes a site's atoms differ, the largest is given.", "The remaining notes are on the crystal's structure and ground state.", "A partly filled 5f shell has several states in r²SCAN, and a calculation can end in one that is up to 0.1 eV per atom above the lowest, with another gap and another ranking of the magnetic orders. In our tests, r²SCAN's volumes for metals with moments on uranium ran from 4% too small to 7% too large.", "DFT can miss strong correlation in the 5f bands of uranium, so the real states at the Fermi level may be quite different.", "r²SCAN can give a metal moments that are too large, or that the real one lacks, and can choose the wrong order."], "caution": "Some of these results are doubtful; see the notes after them.", "structure": {"cell": {"a": 6.995, "c": 3.754}, "sites": [["U", "1a", 0, 0, 0], ["Rh", "3j", 0.5326, 0.4674, 0], ["Rh", "3k", 0.1973, 0.8027, 0.5], ["Si", "1c", "1/3", "2/3", 0], ["Si", "3k", 0.7982, 0.2018, 0.5]], "relaxed_in": "r²SCAN", "starting_structure": "a calculated one from the Alexandria database"}, "values": {"sites": {"U": {"Vzz_1e21_V_per_m2": null}, "Rh1": {"Vzz_1e21_V_per_m2": -3.12, "asymmetry": 0.99}, "Rh2": {"Vzz_1e21_V_per_m2": -4.69, "asymmetry": 0.2, "Vzz_axis": "at right angles to c"}, "Si1": {"Vzz_1e21_V_per_m2": 0.48, "asymmetry": 0.0}, "Si2": {"Vzz_1e21_V_per_m2": 2.91, "asymmetry": 0.3}}}, "ground_state": {"method": "r²SCAN", "program": "dft", "energy_above_hull_meV_per_atom": 0, "magnetic_order": "ferromagnetic"}, "notes_on_the_results": {"notes": ["In 10²¹ V/m², Vzz comes out as −8.55 (asymmetry 0.00) at U. That isn't given as a value, since the f shell may be partly filled, and this calculation can't be relied on for which of its orbitals are filled.", "At Si1 and Si2, a coarser mesh of k-points may change the gradient by up to a quarter, or by 0.04 × 10²¹ V/m² where it is small.", "Where the asymmetry is near 1, Vzz's sign and axis say little.", "The remaining notes are on the crystal's structure and ground state.", "The ground state's moments on uranium are the spins alone, without the orbital moments that spin–orbit coupling brings. The real moments on uranium, and their order, may be quite different, and in many such metals they vanish."]}, "run_times": {"this_property": ["r²SCAN single point with electric field gradients (11 atoms, 1,377 k-points, spin-polarised): 75 s on 16 vCPUs (Intel Xeon).", "r²SCAN single point with electric field gradients (11 atoms, 637 k-points, spin-polarised): 2.3 min on 4 vCPUs (Intel Xeon).", "r²SCAN single point (11 atoms, 768 k-points, spin-polarised): 73 s on 16 vCPUs (Intel Xeon).", "Together these used 49 vCPU-minutes."]}}